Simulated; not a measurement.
{"formula": "Ti2GeSi3", "space_group": "C222_1", "property": "a calculation that gave no result", "of": {"calculation": "a core-hole calculation", "settings": {"element": "Ti", "functional": "hse06"}}, "method": {"name": "a core-hole calculation in HSE06, for the crystal as relaxed in r²SCAN", "program": "dft"}, "structure": {"cell": {"a": 4.843, "b": 8.335, "c": 8.581}, "sites": [["Ti", "4a", 0.2472, 0, 0], ["Ti", "4b", 0, 0.751, 0.25], ["Ge", "4b", 0, 0.4146, 0.25], ["Si", "4b", 0, 0.0873, 0.25], ["Si", "8c", 0.244, 0.1638, 0.4968]], "relaxed_in": "r²SCAN", "starting_structure": "an ordered model of a disordered alloy, made by putting other elements into a structure from the Materials Project or the Crystallography Open Database and relaxing it with the learned potential PET-OMat"}, "ground_state": {"method": "r²SCAN", "program": "dft", "energy_above_hull_meV_per_atom": 65, "magnetic_order": "none"}, "notes_on_the_results": {"notes": ["The DFT code gave no binding energy, since with the hole the supercell's moments or occupations changed by more than it allows for a hole."]}, "run_times": {"this_calculation": ["HSE06 single point (12 atoms, 144 k-points): 2.7 min on 16 vCPUs (AMD EPYC).", "HSE06 ΔSCF core-level binding energy from a ground state and a spin-polarised core-hole run, with its final state rejected (36 atoms, 48 k-points): 24 min on 32 vCPUs (AMD EPYC).", "Together these used 14 vCPU-hours."]}}